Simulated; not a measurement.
{"formula": "SiP2O7", "space_group": "Pa-3", "property": "the optical frequencies, with the atoms that move in each", "method": {"name": "lattice dynamics at Γ, starting from the crystal as relaxed in LAK", "program": "VASP 6.6.1", "run_in": "LAK", "as_run": ["VASP calculated the vibrations at Γ from displacements in LAK, for the relaxed crystal."], "in_general": "The harmonic frequencies at the zone centre of the primitive cell are calculated in the ground state's own method and magnetic order, for a metal or an insulator. They leave out the longitudinal shift, anharmonicity and the rest of the zone, so they can't show that a crystal is stable. Against 15 or more crystals' measurements, r²SCAN's and HSE06's highest frequency was typically 2 or 3% off, more if soft. Our DFT code gives the force constants, or VASP the forces on displaced atoms, from which our own scripts take them. The scripts impose the crystal's symmetry and the acoustic sum rule, and find the modes.", "caveats": ["This is the small average cell, with straight P–O–P links. The real cubic crystal has a cell 27 times as large, in which most are bent."]}, "notes": ["VASP calculated the vibrations at Γ from displacements in LAK, for the relaxed crystal."], "structure": {"cell": {"a": 7.644}, "sites": [["Si", "4a", 0, 0, 0], ["P", "8c", 0.3802, 0.3802, 0.3802], ["O", "4b", 0.5, 0.5, 0.5], ["O", "24d", 0.0612, 0.6938, 0.3952]], "relaxed_in": "LAK", "starting_structure": "a calculated one from the Materials Project"}, "values": {"lowest_optical_vibration_at_Γ_in_cm⁻¹": 92, "highest_vibration_at_Γ_without_the_longitudinal_shift_in_cm⁻¹": 1365}, "notes_on_the_results": {"notes": ["Optical vibrations at Γ in cm⁻¹, each with the element that has the largest share of its kinetic energy: 92 (×2, 84% O), 96 (×3, 99% O), 109 (76% O), 113 (×3, 85% O), 138 (×3, 92% O), 185 (68% O), 210 (×3, 71% O), 231 (×3, 94% O), 239 (×2, 85% O), 252 (91% O), 253 (×2, 63% O), 269 (×3, 78% O), 274 (×3, 89% O), 330 (×3, 57% O), 370 (×3, 83% O), 371 (×3, 47% O), 386 (×3, 90% O), 390 (97% O), 398 (×2, 60% O), 403 (×2, 92% O), 409 (×3, 90% O), 434 (48% O), 435 (×3, 86% O), 435 (×3, 51% O), 440 (×2, 91% O), 443 (×3, 80% O), 446 (×3, 70% O), 554 (×2, 59% O), 573 (×3, 70% O), 585 (×3, 51% O), 609 (50% Si), 629 (×3, 48% Si), 650 (×3, 39% Si), 663 (×2, 39% Si), 685 (×3, 42% O), 703 (79% P), 724 (×3, 71% P), 1040 (82% O), 1042 (×3, 80% O), 1143 (×2, 64% O), 1146 (×3, 62% O), 1197 (×3, 88% O), 1202 (×3, 82% O), 1204 (×3, 79% O), 1208 (×2, 64% O), 1210 (96% O), 1223 (×3, 67% O), 1266 (91% O), 1365 (×3, 70% O). In a polar crystal these are the transverse frequencies.", "Each element's frequency in cm⁻¹, if one of its atoms moved in every primitive cell, all in step, with the other atoms held, as a root mean square over sites and directions: Si 523, P 769 and O 684. The root mean square of all the frequencies at Γ, with the three acoustic ones as zero, is 688 cm⁻¹."]}, "run_times": {"this_calculation": ["VASP, LAK forces in one displaced cell for Γ phonons, 10 runs (40 atoms, 3×3×3 k-mesh): 3.5 to 7.4 min each on 16 vCPUs, summing to 51 min."]}}